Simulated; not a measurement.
{"formula": "Sr2GdOsO6", "space_group": "C2/m", "property": "effective masses", "method": {"name": "r²SCAN without spin–orbit coupling or phonons, as the bare bands' conductivity masses, averaged over each edge's carriers at 300 K", "program": "The DFT code and BoltzTraP2 26.3.1", "known_error": "We have no test on magnets or on bands as narrow as its holes', whose masses depend strongly on the functional, and whose real carriers often hop as small polarons."}, "notes": ["A carrier's mass is the harmonic mean over directions.", "The distance to the next band is the least at one k-point, among the states within 0.1 eV of the edge.", "The masses are averaged over magnetic domains.", "Spin–orbit coupling on its heavy atoms can change the masses markedly.", "The moments are held in their order, which a real crystal may have lost at 300 K. Another order, even of nearly the same energy, can halve or double a heavy mass.", "The remaining notes are on the crystal's structure and ground state.", "The magnetic orders were compared without spin–orbit coupling, which is strong on Os, and can change which is lowest.", "r²SCAN can choose the wrong magnetic order, or give one to a crystal that really has none."], "caution": "Some of these results are doubtful; see the notes after them.", "structure": {"cell": {"a": 10.016, "b": 5.822, "c": 5.892, "beta": 124.8}, "sites": [["Sr", "4i", 0.2461, 0, 0.7332], ["Gd", "2a", 0, 0, 0], ["Os", "2d", 0, 0.5, 0.5], ["O", "4i", 0.2699, 0, 0.1837], ["O", "8j", 0.0484, 0.264, 0.3183]], "relaxed_in": "r²SCAN", "starting_structure": "a calculated one, made by putting other elements into a structure from the Materials Project or the Crystallography Open Database and relaxing it with the learned potential PET-OMat"}, "values": {"electron_mass_mₑ": 0.8, "electron_masses_by_direction_mₑ": {"at 2° from the normal to the bc plane": 0.55, "at 2° from c": 1.0, "along b": 1.1}, "electron_density_of_states_mass_mₑ": 1.8, "effective_density_of_conduction_states_at_300_K_per_cm3": 6.1e+19, "distance_to_the_next_conduction_band_of_its_spin_eV": 0.43, "hole_mass_mₑ": 3.1, "hole_masses_by_direction_mₑ": {"at 2° from the normal to the bc plane": 1.9, "at 2° from c": 4.5, "along b": 4.5}, "hole_density_of_states_mass_mₑ": 4.7, "effective_density_of_valence_states_at_300_K_per_cm3": 2.5e+20, "distance_to_the_next_valence_band_of_its_spin_eV": 0.15}, "ground_state": {"method": "r²SCAN", "program": "dft", "energy_above_hull_meV_per_atom": 6, "magnetic_order": "antiferromagnetic"}, "notes_on_the_results": {"notes": ["The gap of these bands, 0.95 eV, is well under HSE06's, 2.16, so their edges may be other states than the real ones, or have other shapes.", "The magnetic cell is twice as large as the crystal's primitive cell. That folds the bands, so the next band can be the same one, brought from another wavevector.", "The remaining notes are on the crystal's structure and ground state.", "The crystal lies 6 meV per atom above another structure of this formula, one built by analogy with a form of Sr₂YOsO₆, in space group P2_1/c.", "Without a U, the gap in r²SCAN of a compound with moments on an open d shell can be several times too narrow."]}, "run_times": {"this_property": ["r²SCAN single point with band energies, 5 runs (20 atoms, 150 k-points, spin-polarised): from 44 s (bands at 98 k-points) to 1.7 min (bands at 320 k-points) on 16 vCPUs (Intel Xeon), summing to 6.6 min.", "BoltzTraP2, band interpolation and Boltzmann transport (20 atoms, 8 bands, 627 irreducible k-points): 9 s on 4 vCPUs (AMD EPYC).", "Together these used 1.8 vCPU-hours."]}}